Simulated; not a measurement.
{"material": "amorphous Zn₅₆Si₂₄In₁₂Ga₈ oxide", "nominal_atomic_percent": {"Ga": 3.42, "In": 5.13, "O": 57.26, "Si": 10.26, "Zn": 23.93}, "how_its_cells_were_made": "The learned potential PET-MAD-S 1.6 cooled 6 melts of about 99 atoms (starting temperature 3300 to 4000 K) at 73 to 88 K/ps, with its pressure corrected to DFT's, to 45% of their starting temperature, and then to 300 K in a few ps. VASP, in r²SCAN+rVV10 without spin, then relaxed each glass's atoms and volume at 0 K. Springs kept the hot anions from pairing. So fast a quench leaves more disorder than a real glass has, and the composition may really crystallise or unmix.", "cell": "Number 3 of 6. One cell's values scatter about the glass's.", "atoms_in_the_cell": {"Ga": 4, "In": 6, "O": 59, "Si": 10, "Zn": 24}, "structure": {"method": "A learned potential's quench, last relaxed in r²SCAN+rVV10 by our DFT code.", "cubic_cell_side_angstrom": 10.857, "positions_angstrom": {"Ga": [[9.06, 2.93, 4.46], [6.14, 2.97, 8.52], [5.97, 3.76, 5.39], [0.39, 2.01, 5.94]], "In": [[0.33, 7.94, 5.93], [1.75, 5.86, 1.73], [6.84, 3.29, 0.79], [4.01, 1.61, 4.55], [4.22, 5.75, 9.88], [9.41, 2.26, 8.96]], "O": [[9.24, 4.78, 5.25], [6.05, 5.07, 1.8], [9.26, 7.84, 9.81], [0.06, 0.77, 9.15], [6.46, 5.49, 5.9], [10.74, 3.4, 10.13], [7.39, 2.63, 5.48], [7.5, 7.61, 7.82], [7.83, 3.53, 8.2], [5.8, 7.19, 9.89], [3.34, 5.06, 0.68], [0.17, 1.43, 1.28], [2.28, 2.19, 0.28], [10.72, 6.36, 3.34], [3.05, 7.45, 9.31], [0.83, 8.82, 9.76], [10.63, 3.04, 7.34], [1.95, 7.93, 2.14], [3.23, 9.29, 4.02], [9.57, 1.25, 5.4], [6.55, 10.08, 0.57], [8.09, 5.78, 3.25], [3.24, 4.93, 8.11], [8.26, 4.98, 0.7], [9.81, 8.66, 7.4], [8.65, 10.66, 2.65], [5.05, 2.25, 1.21], [2.93, 10.21, 8.92], [0.11, 3.12, 4.48], [7.42, 7.48, 1.42], [9.55, 6.0, 7.85], [0.32, 6.5, 0.21], [2.24, 1.28, 3.5], [2.6, 4.62, 3.19], [4.41, 0.22, 6.04], [5.95, 7.99, 5.1], [7.61, 10.32, 5.21], [1.37, 0.56, 6.39], [5.54, 1.35, 9.11], [8.3, 0.49, 8.27], [1.19, 6.05, 6.11], [3.89, 6.23, 5.46], [0.61, 3.98, 1.54], [2.61, 3.28, 6.01], [8.12, 1.87, 10.76], [5.4, 0.33, 3.46], [4.89, 3.38, 4.02], [3.32, 10.17, 1.47], [9.19, 7.38, 5.14], [5.47, 3.98, 9.91], [10.16, 8.81, 1.15], [3.08, 2.31, 8.49], [8.19, 2.51, 2.85], [5.9, 9.55, 8.53], [5.06, 7.19, 7.43], [5.04, 3.31, 7.01], [4.6, 7.97, 2.13], [1.87, 8.44, 7.28], [0.26, 9.38, 4.42]], "Si": [[0.77, 2.73, 0.47], [5.34, 6.71, 5.87], [7.43, 5.92, 1.78], [9.37, 6.05, 4.18], [9.07, 7.47, 8.25], [6.02, 7.98, 8.5], [2.22, 8.76, 8.87], [3.3, 8.82, 2.44], [3.4, 3.46, 7.41], [10.64, 8.0, 10.71]], "Zn": [[4.55, 0.04, 7.95], [7.86, 0.93, 6.47], [1.41, 3.06, 3.15], [9.5, 10.47, 4.38], [8.19, 9.24, 1.47], [8.12, 4.92, 6.93], [1.95, 10.47, 4.84], [10.05, 4.95, 0.24], [1.78, 0.88, 8.35], [10.01, 10.3, 8.3], [5.14, 0.3, 1.51], [5.08, 9.71, 4.78], [2.46, 5.0, 5.0], [7.2, 0.88, 3.57], [0.15, 8.28, 2.81], [2.01, 0.66, 1.59], [5.73, 8.27, 0.68], [7.73, 8.49, 5.63], [9.13, 1.32, 1.5], [4.33, 4.23, 2.25], [2.83, 6.66, 7.25], [6.97, 0.16, 9.75], [0.02, 4.8, 6.85], [4.04, 2.46, 10.35]]}}, "density": {"method": "The volume that VASP's r²SCAN+rVV10 gave after the learned potential's quench.", "known_error": "It was 4% from the measured density (root mean square) in 45 oxide glasses and dense films.", "g_per_cm3": 4.88}, "thermal_conductivity": {"method": "Calculated by the harmonic theory of Allen and Feldman, in r²SCAN+rVV10 without spin, by our plane-wave PAW DFT code. That relaxed the cell's atoms again at its volume, to 0.003 eV/Å, and found its force constants by perturbation theory, at 500 eV and Γ. They were interpolated to 4×4×4 wavevectors, with the long-ranged forces of the Born charges. A mode's diffusivity sums its couplings to the others by the heat flux, and we gave that sum's delta function a Gaussian's standard deviation of 1.1 meV, which is four spacings of the lower half of the modes. The modes have Bose–Einstein statistics, and the structure is frozen at every temperature. Anharmonicity, the long free paths of sound waves, any electrons' heat and a film's interfaces are left out.", "known_error": "It usually reads low, and it failed its check on films. For about 55 bulk oxide glasses at room temperature, it gave a median 0.8 of the measured value, and 0.65 to 1.1 for eight in ten. About a quarter of those were measured as diffusivities, which we multiplied by our own heat capacities. For 19 oxide and nitride films the median was 0.8 too, but that range was 0.5 to 1.6, and it predicted the changes between one laboratory's films no better than assuming none. In–Zn and In–Ga–Zn oxides read 0.45 to 0.75, and no oxide of Hf or Zr could be checked. Other temperatures are nearly unchecked, and the cold values can be much lower still, as Si₃N₄'s was at 100 K.", "at_300_k_w_per_m_k": 0.682, "along_x_y_and_z_at_300_k_w_per_m_k": [0.73, 0.703, 0.615], "by_temperature_w_per_m_k": {"100 K": 0.423, "150 K": 0.534, "200 K": 0.604, "250 K": 0.65, "300 K": 0.682, "400 K": 0.723, "500 K": 0.746, "600 K": 0.76}}, "dielectric_response": {"method": "Perturbation theory in r²SCAN+rVV10 by our DFT code, on a shifted 2×2×2 mesh, with the ions' part from the harmonic modes at Γ. One soft mode can dominate that part in a cell.", "known_error": "These weren't themselves checked against measurements. In 356 oxide cells both constants were a median 2% above those of a method in VASP, whose static constant erred by about 25% against measured oxides. That one was 1.6 to 1.8 times too high for five of nine films with much La or Zr, and only 0.4 to 0.6 of the four highest measured constants, those of Nb₂O₅, SrTa₂O₆, LaLuO₃ and a bismuth borate.", "electronic_dielectric_constant": 3.46, "static_dielectric_constant": 13.1, "mean_born_charges_e": {"Ga": 2.74, "In": 3.19, "O": -1.91, "Si": 3.25, "Zn": 2.08}}, "run_times": ["r²SCAN+rVV10 relaxation, perturbation theory with a field and Allen–Feldman sums in our DFT code (103 atoms): 710 s on 16 vCPUs (AMD EPYC)."]}